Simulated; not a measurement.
{"formula": "KNaWBr6", "space_group": "P-31c", "property": "Bader charges", "method": {"name": "r²SCAN+U+rVV10 (U = 3 eV on W), with Bader's analysis of the density", "program": "our DFT code", "known_error": "In our tests on over 100 crystals, our DFT code's and VASP's mean charges of an element differed by 0.01 e in the median, and by about 0.3 e at most, in perchlorates, where our DFT code's match a calculation with all the electrons."}, "notes": ["A Bader charge is not an oxidation state: in a salt it's usually smaller, and in an alloy it also counts how the atoms share the space.", "Our own script averages the atoms' charges, and gives any maximum of the density on a bond between two like atoms of a non-metal or metalloid to those atoms.", "The values leave out spin–orbit coupling.", "The remaining notes are on the crystal's structure and ground state.", "The magnetic orders were compared without spin–orbit coupling, which is strong on W, and can change which is lowest.", "r²SCAN+U+rVV10 can choose the wrong magnetic order, or give one to a crystal that really has none."], "caution": "The crystal's structure or ground state is in some doubt; see the notes after the results.", "values": {"mean_charges_e": {"K": 0.85, "Na": 0.87, "W": 1.88, "Br": -0.6}, "mean_basin_volumes_Å3": {"K": 21.8, "Na": 9.6, "W": 14.5, "Br": 40.8}}, "structure": {"cell": {"a": 7.217, "c": 13.125}, "sites": [["K", "2b", 0, 0, 0], ["Na", "2c", "1/3", "2/3", 0.25], ["W", "2d", "2/3", "1/3", 0.25], ["Br", "12i", 0.0385, 0.3851, 0.6367]], "relaxed_in": "r²SCAN+U+rVV10 (U = 3 eV on W)", "starting_structure": "a calculated one from the Alexandria database"}, "ground_state": {"method": "r²SCAN+U+rVV10", "program": "our DFT code", "energy_above_hull_meV_per_atom": 42, "magnetic_order": "ferromagnetic", "kind_of_order_is_decided_in_this_method": false}, "notes_on_the_results": {"notes": ["The remaining notes are on the crystal's structure and ground state.", "The magnetic order is undecided, since the lowest states are too close to rank with confidence. The spins lie 7.2 Å or more apart and hardly couple, so they would be paramagnetic at all but the lowest temperatures.", "The gap depends on the order: in r²SCAN+U+rVV10 and on the same k-points, another state, with opposed spins and no net moment, has a gap that is 0.23 eV wider.", "The gap in r²SCAN+U+rVV10 may be too narrow, but a U on Mo or W can also open a gap in a crystal that is really a metal."]}, "run_times": {"this_property": ["Our DFT code, r²SCAN+U+rVV10 single point with Bader charges (18 atoms, 108 k-points, spin-polarised): 53 s on 16 vCPUs (Intel Xeon)."]}}